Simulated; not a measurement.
{"formula": "Y2PtAu3Al4", "space_group": "P-4m2", "property": "Bader charges", "method": {"name": "r²SCAN, with Bader's analysis of the density", "program": "our DFT code", "known_error": "In our tests on over 100 crystals, our DFT code's and VASP's mean charges of an element differed by 0.01 e in the median, and by about 0.3 e at most, in perchlorates, where our DFT code's match a calculation with all the electrons."}, "notes": ["Sites are numbered by element in the order of the structure's list, and are given only where an element's atoms differ by 0.05 e or more.", "A Bader charge is not an oxidation state: in a salt it's usually smaller, and in an alloy it also counts how the atoms share the space.", "Our own script averages the atoms' charges, and gives any maximum of the density on a bond between two like atoms of a non-metal or metalloid to those atoms.", "Electrons between the atoms, as in an electride, count as an atom's unless the density has a maximum there.", "The values leave out spin–orbit coupling."], "structure": {"cell": {"a": 4.283, "c": 10.442}, "sites": [["Y", "2g", 0, 0.5, 0.2465], ["Pt", "1a", 0, 0, 0], ["Au", "1b", 0.5, 0.5, 0], ["Au", "2g", 0, 0.5, 0.6366], ["Al", "1c", 0.5, 0.5, 0.5], ["Al", "1d", 0, 0, 0.5], ["Al", "2g", 0, 0.5, 0.8731]], "relaxed_in": "r²SCAN", "starting_structure": "a calculated one from the Alexandria database"}, "values": {"mean_charges_e": {"Y": 1.79, "Pt": -2.23, "Au": -2.78, "Al": 1.74}, "charges_of_unlike_sites_e": {"Au1": -1.86, "Au2": -3.23, "Al1": 1.69, "Al2": 1.68, "Al3": 1.81}, "mean_basin_volumes_Å3": {"Y": 16.2, "Pt": 28.6, "Au": 33.0, "Al": 7.9}}, "ground_state": {"method": "r²SCAN", "program": "our DFT code", "energy_above_hull_meV_per_atom": 31, "magnetic_order": "none"}, "run_times": {"this_property": ["Our DFT code, r²SCAN single point with Bader charges (10 atoms, 486 k-points): 38 s on 4 vCPUs (AMD EPYC)."]}}